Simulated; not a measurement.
{"formula": "Ge2Se3S", "space_group": "Cm", "property": "lattice thermal conductivity", "of": {"temperature_K": 300}, "method": {"name": "the phonons' Boltzmann equation by relaxation times, with three-phonon and isotope scattering, and wave-like tunnelling between branches, on forces from r²SCAN+rVV10", "program": "The DFT code and phono3py 4.13, with our own scripts for the force constants", "known_error": "In our tests near 300 K, some in PBEsol, crystals that were too anharmonic for this method or had imaginary modes came out at 0.3 to 4 times the measured value."}, "notes": ["Se and S are ordered here on sites with like surroundings, over which a real sample may mix them at random. The conductivity is the ordered model's. Scattering by disorder is left out, so the disordered alloy's may be several times lower, above all where it mixes unlike masses.", "An element's sites are numbered in the order in which the structure lists them.", "Wavevectors q are in the reciprocal axes of the conventional cell.", "The remaining notes are on the crystal's structure and ground state.", "The gap in r²SCAN+rVV10 is typically 20 to 30% too narrow, by our tests."], "caution": "Some of these results are doubtful; see the notes after them.", "structure": {"cell": {"a": 10.997, "b": 6.062, "c": 6.196, "beta": 124.58}, "sites": [["Ge", "4b", 0, 0.2476, 0], ["Se", "2a", 0.1346, 0, 0.355], ["Se", "2a", 0.3659, 0, 0.081], ["Se", "2a", 0.6286, 0, 0.9065], ["S", "2a", 0.8751, 0, 0.6771]], "relaxed_in": "r²SCAN+rVV10", "starting_structure": "a calculated one from the Open Quantum Materials Database"}, "values": {"conductivity_W_per_m_K": null}, "ground_state": {"method": "r²SCAN+rVV10", "program": "dft", "energy_above_hull_meV_per_atom": 43, "magnetic_order": "none"}, "notes_on_the_results": {"notes": ["The conductivity isn't settled, since the fitted force constants give imaginary phonons, among them one of 5i cm⁻¹ at q = (1/6, 0, −1/4) (in the Brillouin zone of Cm), moving the atoms mostly along b, with 57% of its kinetic energy on Se (19% on Se3 and 19% on Se2) and 35% on Ge, which may be the fit's error or a real instability.", "With the imaginary modes simply left out, phono3py gives 3.6 W/(m K) at 300 K, as a mean over directions, with principal values from 0.59 to 9.4. That is by relaxation times and tunnelling, and without four-phonon scattering. It may be far off, and counts as no value. In our test in DFT, five real crystals with modes of up to 110i cm⁻¹ came out at 0.3 to 1.9 times their measured conductivities.", "In its harmonic spectrum, by frozen waves, a mode at Γ or on the zone's boundary is too soft, beside the calculation's noise, to be sure of its frequency or that it's real."]}, "run_times": {"this_property": ["Drawing of randomly displaced supercells: 2 s on 4 vCPUs (AMD EPYC).", "r²SCAN+rVV10 single point, 116 runs: from 6 s (24 atoms, 12 k-points) to 21 s (30 atoms, 16 k-points) on 16 vCPUs (AMD EPYC), summing to 22 min.", "r²SCAN+rVV10 single point, 132 runs: from 11 s (18 atoms, 12 k-points) to 31 s (30 atoms, 6 k-points) on 4 vCPUs (AMD EPYC), summing to 40 min.", "r²SCAN DFPT permittivity and Born charges with their ground state (6 atoms, 5×5×5 k-mesh, further k-points of its own for the field's response): 20 s on 16 vCPUs (AMD EPYC).", "phono3py, harmonic phonons, after a fit of force constants to given forces (6 atoms, 2,002 q-points): 36 s on 16 vCPUs (AMD EPYC).", "phono3py, phonon Boltzmann transport by relaxation times with three-phonon scattering, after a fit of force constants to given forces (6 atoms, 2,002 q-points): 3.4 min on 16 vCPUs (AMD EPYC).", "Together these used 9.7 vCPU-hours."]}}